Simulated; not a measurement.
{"formula": "ZnSnO3", "space_group": "R3c", "property": "band gap", "method": {"name": "HSE06, without phonons or spin–orbit coupling, but for the values that name the coupling", "program": "our DFT code", "known_error": "In our tests on 31 oxides and halides of Zn, Cd, Ga, In, Ge, Sn or Sb, HSE06's gap was nearly always narrower than the measured one, by 0.55 eV on average."}, "notes": ["The change that spin–orbit coupling makes to the gap is from HSE06 made self-consistent with it."], "caution": "The crystal's structure or ground state is in some doubt; see the notes after the results.", "values": {"band_gap_eV": 3.15, "gap_type": "direct", "valence_top_at": "Γ", "conduction_bottom_at": "Γ", "least_direct_gap_eV": 3.15, "band_gap_with_spin_orbit_eV": 3.14, "least_direct_gap_with_spin_orbit_eV": 3.14}, "measured": ["Measured: band gap 3.4 eV."], "structure": {"cell": {"a": 5.27, "c": 14.021}, "sites": [["Zn", "6a", 0, 0, 0], ["Sn", "6a", 0, 0, 0.2179], ["O", "18b", 0.0358, 0.3569, 0.2876]], "relaxed_in": "r²SCAN", "starting_structure": "a calculated one from the Materials Project"}, "ground_state": {"method": "r²SCAN", "program": "our DFT code", "energy_above_hull_meV_per_atom": 32, "band_gap_eV": 2.0, "band_gap_with_spin_orbit_eV": 1.99, "magnetic_order": "none"}, "notes_on_the_results": {"notes": ["The remaining notes are on the crystal's structure and ground state.", "Only estimates put some other structures of this formula higher, so one may still be lower. They rest partly on a stored DFT result in VASP's r²SCAN+rVV10, shifted by a fit to the scale of our DFT code's r²SCAN, and partly on a structure that a learned potential relaxed, and DFT didn't."]}, "run_times": {"this_property": ["Our DFT code, HSE06 single point, 2 runs (10 atoms): 7 s (50 k-points) and 18 s (108 k-points) on 16 vCPUs (AMD EPYC).", "Our DFT code, HSE06+SOC single point (10 atoms, 50 k-points): 40 s on 16 vCPUs (AMD EPYC).", "Together these used 17 vCPU-minutes."]}}